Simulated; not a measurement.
{"formula": "CaAuSi", "space_group": "C2/m", "property": "electric field gradients and quadrupole couplings", "method": {"name": "r²SCAN", "program": "dft", "known_error": "These runs use's own PAW data, which differ from the ground state's."}, "notes": ["The gradients are for atoms at rest. Vzz is the tensor's principal value of largest size. A coupling is the size of eQVzz/h, for the isotope's tabulated quadrupole moment Q (Stone, IAEA, INDC(NDS)-0833, 2021).", "Spin–orbit coupling is left out, which can move the gradients at and beside Au. In our tests it moved some heavy elements' by next to nothing, and Bi's in Bi₂Se₃ by over half."], "caution": "Some of these results are doubtful; see the notes after them.", "structure": {"cell": {"a": 10.455, "b": 4.376, "c": 7.28, "beta": 133.07}, "sites": [["Ca", "4i", 0.0479, 0, 0.3116], ["Au", "4i", 0.3145, 0, 0.2593], ["Si", "4i", 0.3512, 0, 0.9057]], "relaxed_in": "r²SCAN", "starting_structure": "a calculated one from the Alexandria database"}, "values": {"sites": {"Ca": {"Vzz_1e21_V_per_m2": 0.51, "asymmetry": 0.11, "isotope": "43Ca", "quadrupole_coupling_size_MHz": 0.498, "highest_NQR_line_MHz": 0.107}, "Au": {"Vzz_1e21_V_per_m2": 23.2, "asymmetry": 0.21, "Vzz_axis": "along c", "isotope": "197Au", "quadrupole_coupling_size_MHz": 307, "highest_NQR_line_MHz": 155}, "Si": {"Vzz_1e21_V_per_m2": 2.52, "asymmetry": 0.39}}}, "ground_state": {"method": "r²SCAN", "program": "dft", "energy_above_hull_meV_per_atom": 45, "magnetic_order": "none"}, "notes_on_the_results": {"notes": ["By Löwdin's projections in the DFT code, Au's d orbitals hold 9.59 electrons, and dxy + dx²−y² − (dxz + dyz)/2 − dz² is −0.03, with z along the axis of Vzz. These counts move charge from anions to cations, so they compare only between sites with like neighbours, and to about 0.03 electron. A positive imbalance makes Vzz more positive, but uneven p orbitals, which aren't counted, often outweigh it.", "The gradient at Au is less sure than the known error says. Those of linear gold(I) were 11 to 38% too small, and those of square-planar gold(III) up to 1.9 mm/s off, most of all where the measured one is near zero.", "At Ca and Si, a coarser mesh of k-points may change the gradient by up to a quarter, or by 0.04 × 10²¹ V/m² where it is small.", "The remaining notes are on the crystal's structure and ground state.", "The crystal lies 45 meV per atom above another structure of this formula, one from OQMD in space group Imm2."]}, "run_times": {"this_property": ["r²SCAN single point with electric field gradients (6 atoms, 3,456 k-points): 2.4 min on 4 vCPUs (Intel Xeon).", "r²SCAN single point with electric field gradients on a coarser k-mesh as a check (6 atoms, 1,620 k-points): 42 s on 4 vCPUs (Intel Xeon).", "r²SCAN single point (6 atoms, 768 k-points): 37 s on 4 vCPUs (Intel Xeon).", "Together these used 15 vCPU-minutes."]}}